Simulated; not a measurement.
{"formula": "H6Si2O", "space_group": "P2_12_12_1", "property": "electric field gradients and quadrupole couplings", "method": {"name": "r²SCAN+rVV10", "program": "dft", "known_error": "In our tests on 74 crystals, 83 quadrupole couplings of various elements lay typically 10% from the measured ones, and within 25% four times in five, though small ones can be far off."}, "notes": ["The gradients are for atoms at rest. Vzz is the tensor's principal value of largest size. A coupling is the size of eQVzz/h, for the isotope's tabulated quadrupole moment Q (Stone, IAEA, INDC(NDS)-0833, 2021). A site's number counts its element's sites in the structure's order.", "Our tests had no ²H. Where water or a CH₃, NH₃ or NH₄ group turns, a measured coupling is an average, and can be far smaller.", "The remaining notes are on the crystal's structure and ground state.", "In a crystal of molecules, the gap in r²SCAN+rVV10 was typically 35 to 45% narrower than by G₀W₀ in our tests."], "structure": {"cell": {"a": 4.499, "b": 7.551, "c": 12.45}, "sites": [["H", "4a", 0.0911, 0.2103, 0.3429], ["H", "4a", 0.0382, 0.1542, 0.5611], ["H", "4a", 0.0594, -0.013, 0.963], ["H", "4a", -0.0019, 0.8466, 0.5082], ["H", "4a", 0.2109, 0.4004, 0.1907], ["H", "4a", 0.2846, 0.7718, 0.2919], ["Si", "4a", 0.0369, 0.2451, 0.2275], ["Si", "4a", 0.2054, 0.9874, 0.5449], ["O", "4a", 0.1463, 0.0692, 0.1601]], "relaxed_in": "r²SCAN+rVV10", "starting_structure": "a measured one from the Crystallography Open Database"}, "values": {"sites": {"H1": {"Vzz_1e21_V_per_m2": 1.4, "asymmetry": 0.05, "isotope": "2H", "quadrupole_coupling_size_MHz": 0.097, "highest_NQR_line_MHz": 0.074}, "H2": {"Vzz_1e21_V_per_m2": 1.38, "asymmetry": 0.04, "isotope": "2H", "quadrupole_coupling_size_MHz": 0.095, "highest_NQR_line_MHz": 0.073}, "H3": {"Vzz_1e21_V_per_m2": 1.37, "asymmetry": 0.04, "isotope": "2H", "quadrupole_coupling_size_MHz": 0.095, "highest_NQR_line_MHz": 0.072}, "H4": {"Vzz_1e21_V_per_m2": 1.4, "asymmetry": 0.04, "isotope": "2H", "quadrupole_coupling_size_MHz": 0.097, "highest_NQR_line_MHz": 0.073}, "H5": {"Vzz_1e21_V_per_m2": 1.37, "asymmetry": 0.05, "isotope": "2H", "quadrupole_coupling_size_MHz": 0.095, "highest_NQR_line_MHz": 0.072}, "H6": {"Vzz_1e21_V_per_m2": 1.4, "asymmetry": 0.03, "isotope": "2H", "quadrupole_coupling_size_MHz": 0.097, "highest_NQR_line_MHz": 0.073}, "Si1": {"Vzz_1e21_V_per_m2": 4.88, "asymmetry": 0.06}, "Si2": {"Vzz_1e21_V_per_m2": 4.31, "asymmetry": 0.19}, "O": {"Vzz_1e21_V_per_m2": 8.99, "asymmetry": 0.34, "Vzz_axis": "at 19° to its shortest bond (to Si)", "isotope": "17O", "quadrupole_coupling_size_MHz": 5.56, "highest_NQR_line_MHz": 1.63}}}, "ground_state": {"method": "r²SCAN+rVV10", "program": "dft", "energy_above_hull_meV_per_atom": 53, "magnetic_order": "none"}, "notes_on_the_results": {"notes": ["By Löwdin's projections, O's p orbital along the axis of Vzz holds 1.56 electrons, and the two across it 1.81 each on average. These counts move charge from anions to cations, so they compare only between sites with like neighbours, and to about 0.03 electron. In our tests such counts followed large changes of a gradient, but not always those of about 10%.", "The remaining notes are on the crystal's structure and ground state.", "Its volume ends 10% smaller than in the measured structure from which it began. The calculation leaves out thermal and zero-point expansion."]}, "run_times": {"this_property": ["r²SCAN+rVV10 single point with electric field gradients (36 atoms, 135 k-points): 12 s on 16 vCPUs (AMD EPYC).", "r²SCAN+rVV10 single point (36 atoms, 135 k-points): 14 s on 16 vCPUs (AMD EPYC).", "Together these used 6.9 vCPU-minutes."]}}